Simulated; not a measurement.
{"formula": "LaCeBr6", "space_group": "P-6", "property": "relaxed structure and formation energy", "method": {"name": "r²SCAN+U (U = 1 eV on Ce)", "program": "dft", "known_error": "On oxides and halides of Ce and uranium in our tests, it missed measured formation enthalpies by 0.04 eV per atom on average."}, "notes": ["A learned potential took the relaxation's first steps, and DFT finished it. No distortion of lower symmetry was looked for, except any that an order of spins or orbitals brings, so the crystal may be unstable against one.", "The hull is built from a list of measured and predicted phases of these elements, in the same method. Most of those were relaxed by a learned potential and then loosely by DFT, which in a few left the potential's cell as it was.", "The energies of the metals with a U, and of O₂, F₂ and Cl₂, each have a shift that is fitted to measured formation enthalpies.", "A label such as Br1 counts that element's sites, in the structure's order.", "Our list of phases has no other structure of this formula, so none was compared.", "In our tests on UO₂, CeO₂ and CeF₃, the gap in r²SCAN+U was about 1 to 3 eV too narrow (against the measured gaps in Chen and Kaltsoyannis, J. Phys. Chem. C 126, 11426, 2022; Lukens et al., Chemical Science, 2023; and Itoh et al., Journal of Luminescence, 2009).", "r²SCAN+U can choose the wrong magnetic order, or give one to a crystal that really has none."], "caution": "Some of these results are doubtful; see the notes after them.", "structure": {"cell": {"a": 8.078, "c": 4.472}, "sites": [["La", "1a", 0, 0, 0], ["Ce", "1d", "1/3", "2/3", 0.5], ["Br", "3j", 0.0565, 0.4224, 0], ["Br", "3k", 0.2797, 0.2469, 0.5]], "relaxed_in": "r²SCAN+U (U = 1 eV on Ce)", "before_relaxation": {"source": "a calculated one from the Open Quantum Materials Database", "space_group": "P-6", "cell": {"a": 7.916, "c": 4.56}, "sites": [["La", "1a", 0, 0, 0], ["Ce", "1d", "1/3", "2/3", 0.5], ["Br", "3j", 0.0495, 0.4186, 0], ["Br", "3k", 0.2842, 0.2483, 0.5]]}}, "values": {"formation_energy_eV_per_atom": -2.274, "energy_above_hull_meV_per_atom": 0, "band_gap_eV": 1.95, "gap_is_direct": false, "least_direct_gap_eV": 2.01, "density_g_per_cm3": 4.98, "volume_Å3_per_atom": 31.59, "magnetic_order": "ferromagnetic", "kind_of_order_is_decided_in_this_method": false, "net_moment_μB_per_formula_unit": 1.0, "dimensions_of_bonding": 3, "is_polar": false, "nearest_neighbours_Å": {"Ce–Br": 3.08, "La–Br": 3.09}, "neighbours": {"La": "9 Br (6 at 3.09 and 3 at 3.21 Å) [LaBr₉ tricapped trigonal prism]", "Ce": "9 Br (6 at 3.08 and 3 at 3.20 Å) [CeBr₉ tricapped trigonal prism]", "Br1": "2 Ce at 3.08 Å and 1 La at 3.21 Å", "Br2": "2 La at 3.09 Å and 1 Ce at 3.20 Å"}, "lowest_mixture_of_other_formulas": [{"formula": "CeBr3", "space_group": "P6_3/m", "share_of_atoms": 0.5, "formation_energy_eV_per_atom": -2.246, "structure_is_from": "the Materials Project"}, {"formula": "LaBr3", "space_group": "P6_3/m", "share_of_atoms": 0.5, "formation_energy_eV_per_atom": -2.303, "structure_is_from": "the Materials Project"}], "energy_above_that_mixture_meV_per_atom": 0}, "notes_on_the_results": {"notes": ["Another state ties with parallel spins, which are shown by convention.", "The lowest orders that were compared lie within 1 meV per magnetic atom of each other, so in this method the crystal would order only below about 10 K, if at all, unless other pairs of spins couple more strongly.", "Through its 9 Br, La shares faces with 2 La, and edges with 6 Ce. Through its 9 Br, Ce shares faces with 2 Ce, and edges with 6 La.", "The formation energy is relative to double hcp La, Ce's fitted energy and solid Br₂.", "The relaxed crystal is itself among the listed phases, one from OQMD.", "The magnetic order is undecided, since the lowest states are too close to rank with confidence.", "The gap depends on the order: in r²SCAN+U and on the same k-points, another state, with opposed spins and no net moment, has a gap that is 0.07 eV wider.", "Occupations of the f shells' natural orbitals, out of 1 for each spin, with U = 1 eV on Ce: Ce, majority 1.00, 0.02 × 5, 0.01 and minority 0.02 × 3, 0.01 × 3, 0.00.", "The electrons with a U may settle in several states, and this is the lowest that a search found in this cell. The orbitals with a U have less symmetry than the starting structure, and the atoms were free to follow. The moment on Ce is the spin alone, without the orbital moment, which opposes the spin and is usually larger.", "The band gap is indirect, from M to A. Both edges of the gap belong to the majority spin. The least direct gap within one spin lies at Γ."]}, "run_times": {"relaxation_and_ground_state": ["The learned potential PET-MAD, first guess at the structure, which DFT may not use (8 atoms): 13 s on 4 vCPUs (AMD EPYC).", "r²SCAN+U single point, 9 runs: from 38 s (8 atoms, 24 k-points, spin-polarised, light settings) to 75 s (8 atoms, 45 k-points, spin-polarised) on 4 vCPUs (Intel Xeon), summing to 9.0 min.", "r²SCAN+U single point, 2 runs (16 atoms, 24 k-points, spin-polarised, light settings): 35 to 43 s each on 16 vCPUs (Intel Xeon).", "r²SCAN+U search for the lowest filling of the orbitals, 2 runs (8 atoms, 16 k-points, spin-polarised, light settings): 29 to 55 s each on 4 vCPUs (Intel Xeon).", "r²SCAN+U relaxation, 2 runs (8 atoms, spin-polarised): 2.2 min (36 k-points, 3 steps) and 4.8 min (45 k-points, 7 steps) on 4 vCPUs (Intel Xeon).", "r²SCAN+U relaxation, 2 runs (spin-polarised, 2 steps): 91 s (8 atoms, 162 k-points) and 1.8 min (16 atoms, 81 k-points) on 16 vCPUs (Intel Xeon).", "r²SCAN+U single point with band energies, 2 runs (8 atoms, 162 k-points, spin-polarised): 54 s (bands at 69 k-points) and 85 s (bands at 49 k-points) on 16 vCPUs.", "Together these used 3.0 vCPU-hours."]}}